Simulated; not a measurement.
{"formula": "K5CoO2Te", "space_group": "P4/mmm", "property": "orbital make-up of the electronic states", "method": {"name": "r²SCAN+rVV10, with Löwdin's projections of the states", "program": "our DFT code", "known_error": "In our tests on 61 crystals, our DFT code and VASP agreed within 0.05 eV on a centre and 1 point on a share nine times in ten, but another choice of orbitals often changes a share by 10 to 60% of itself, and typically moves a centre by 0.1 eV, or by 0.3 for an early metal's d and 0.7 for a metal's p."}, "notes": ["Our DFT code projects the states on free atoms' orbitals, made orthogonal by Löwdin's method, and our own script averages over energy, so counts and shares are approximate.", "A shell's centre is the mean energy of the middle 80% of its filled states, over all its element's atoms, and its marks are the means around their 10% and 90% points. Its count includes its share of the bonds, so a formally empty shell has one too.", "What a shell has below the lowest energy that is counted, as in the 2s bands of N, O and F, is left out, so its count can be short.", "Energies are from the valence-band top, and states are counted down to −12 eV, or −17 for K 3p and Te 5s. A shell may have gaps between its marks, so its centre is a mean and needn't be a level. Weight in a distant band can pull a mark far out, and the centre too.", "The shares of the highest filled and the lowest empty state are means over any states that are degenerate with them. Those within 0.3 eV can differ, since a flatter band nearby can outweigh that state.", "These states are calculated without spin–orbit coupling, which would split Te 5p.", "The remaining notes are on the crystal's structure and ground state.", "Without a U, the gap in r²SCAN+rVV10 of a compound with moments on an open d shell can be several times too narrow.", "r²SCAN+rVV10 can choose the wrong magnetic order, or give one to a crystal that really has none."], "caution": "Some of these results are doubtful; see the notes after them.", "values": {"filled_shells": {"K 3p": {"electrons_per_atom": 6.0, "centre_eV": -14.9, "lower_mark_eV": -15.2, "upper_mark_eV": -14.6}, "Co 3d": {"electrons_per_atom": 7.5, "centre_eV": -1.8, "lower_mark_eV": -5.0, "upper_mark_eV": -0.1}, "O 2p": {"electrons_per_atom": 5.2, "centre_eV": -3.52, "lower_mark_eV": -5.2, "upper_mark_eV": -1.9}, "Te 5s": {"electrons_per_atom": 1.8, "centre_eV": -10.64, "lower_mark_eV": -10.7, "upper_mark_eV": -10.6}, "Te 5p": {"electrons_per_atom": 5.3, "centre_eV": -2.22, "lower_mark_eV": -2.5, "upper_mark_eV": -1.9}}, "shares_within_0.3_eV_of_the_valence_band_top_percent": {"Co 3d": 94, "the rest": 6}, "shares_within_0.3_eV_of_the_conduction_band_bottom_percent": {"O 2p": 7, "Co 3d": 4, "Te 5p": 3, "Te 5s": 2, "the rest": 84}, "shares_of_the_highest_filled_state_percent": {"Co 3d": 95, "the rest": 5}, "shares_of_the_lowest_empty_state_percent": {"O 2p": 8, "Te 5s": 5, "the rest": 87}}, "structure": {"cell": {"a": 5.363, "c": 8.81}, "sites": [["K", "1a", 0, 0, 0], ["K", "4i", 0, 0.5, 0.2733], ["Co", "1b", 0, 0, 0.5], ["O", "2g", 0, 0, 0.3031], ["Te", "1c", 0.5, 0.5, 0]], "relaxed_in": "r²SCAN+rVV10", "starting_structure": "a calculated one, made by putting other elements into a structure from the Materials Project or the Crystallography Open Database and relaxing it with the learned potential PET-OMat"}, "ground_state": {"method": "r²SCAN+rVV10", "program": "our DFT code", "energy_above_hull_meV_per_atom": 0, "magnetic_order": "antiferromagnetic"}, "notes_on_the_results": {"notes": ["The highest energy at which K 3p holds most of the states is −14.51 eV, and the next band begins 3.80 eV above that.", "The rest of the states lies in shells that aren't named, such as most elements' outer s, or in no orbital, as between the atoms. At the conduction-band bottom it is so large that the named shells are a poor description. Most metals' empty p shells aren't projected on, so their neighbours' counts and shares take in part of that weight."]}, "run_times": {"this_property": ["Our DFT code, r²SCAN+rVV10 single point with density of states (18 atoms, 5×5×5 k-mesh, 8×8×8 k-mesh for the density of states, spin-polarised): 65 s on 16 vCPUs (Intel Xeon)."]}}